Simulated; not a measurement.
{"formula": "Tl2InGaI4", "space_group": "P2/m", "property": "relaxed structure and formation energy", "method": {"name": "r²SCAN+rVV10", "program": "our DFT code"}, "notes": ["A learned potential took the relaxation's first steps, and DFT finished it. No distortion of lower symmetry was looked for, except any that an order of spins or orbitals brings, so the crystal may be unstable against one.", "The values with spin–orbit coupling rest on a further run, with no atom moved. All the others leave it out. In our tests on six compounds, our DFT code and VASP differed by 0.01 eV per atom on average in the coupling's effect on the formation energy.", "The hull is built from a list of measured and predicted phases of these elements, in the same method. Most of those were relaxed by a learned potential and then loosely by DFT, which in a few left the potential's cell as it was.", "Without spin–orbit coupling, which lowers free atoms of Tl, Pb, Bi and Po, the cohesive energy is too high.", "A label such as Tl1 counts that element's sites, in the structure's order.", "The formation energy is relative to hcp Tl, fcc In, α-Ga and solid I₂.", "Our list of phases has no other structure of this formula, so none was compared.", "Without spin–orbit coupling, the gap in r²SCAN+rVV10 of a halide of Tl or Pb is typically about 10% too narrow.", "With spin–orbit coupling a gap in r²SCAN+rVV10 is usually too narrow, so it needn't be nearer the real one than the gap without."], "values": {"formation_energy_eV_per_atom": -0.528, "energy_above_hull_meV_per_atom": 76, "cohesive_energy_eV_per_atom": 2.55, "band_gap_eV": 1.45, "gap_is_direct": false, "least_direct_gap_eV": 1.47, "density_g_per_cm3": 5.74, "volume_Å3_per_atom": 39.8, "magnetic_order": "none", "formation_energy_with_spin_orbit_eV_per_atom": -0.479, "band_gap_with_spin_orbit_eV": 1.26, "least_direct_gap_with_spin_orbit_eV": 1.29, "dimensions_of_bonding": 3, "is_polar": false, "nearest_neighbours_Å": {"Ga–I": 3.32, "In–I": 3.4, "Tl–I": 3.43}, "neighbours": {"Tl1": "6 I at 3.51 Å [TlI₆ octahedron, angles 87 to 93°]", "Tl2": "6 I at 3.43 Å [TlI₆ octahedron, angles 87 to 93°]", "In": "6 I at 3.40 Å [InI₆ octahedron, angles 87 to 93°]", "Ga": "6 I at 3.32 Å [GaI₆ octahedron]", "I1": "1 Ga at 3.32 Å, 2 In at 3.40 Å and 3 Tl (2 at 3.43 and 1 at 3.51 Å)", "I2": "2 Ga at 3.32 Å, 1 In at 3.40 Å and 3 Tl (1 at 3.43 and 2 at 3.51 Å)"}, "lowest_mixture_of_other_formulas": [{"formula": "TlI", "space_group": "Cmcm", "share_of_atoms": 0.375, "formation_energy_eV_per_atom": -0.724, "structure_is_from": "the Materials Project"}, {"formula": "TlGaI3", "space_group": "P2_1/c", "share_of_atoms": 0.312, "formation_energy_eV_per_atom": -0.645, "structure_is_from": "Alexandria"}, {"formula": "InI", "space_group": "Cmcm", "share_of_atoms": 0.25, "formation_energy_eV_per_atom": -0.522, "structure_is_from": "the Materials Project"}, {"formula": "Ga", "share_of_atoms": 0.062}], "energy_above_that_mixture_meV_per_atom": 76}, "structure": {"cell": {"a": 8.372, "b": 4.814, "c": 8.371, "beta": 109.32}, "sites": [["Tl", "1a", 0, 0, 0], ["Tl", "1e", 0.5, 0.5, 0], ["In", "1f", 0, 0.5, 0.5], ["Ga", "1g", 0.5, 0, 0.5], ["I", "2m", 0.2547, 0, 0.7408], ["I", "2n", 0.2621, 0.5, 0.2643]], "relaxed_in": "r²SCAN+rVV10", "before_relaxation": {"source": "a calculated one from the Alexandria database", "space_group": "P2/m", "cell": {"a": 8.529, "b": 4.92, "c": 8.533, "beta": 109.43}, "sites": [["Tl", "1a", 0, 0, 0], ["Tl", "1e", 0.5, 0.5, 0], ["In", "1f", 0, 0.5, 0.5], ["Ga", "1g", 0.5, 0, 0.5], ["I", "2m", 0.2543, 0, 0.7409], ["I", "2n", 0.2622, 0.5, 0.2646]]}}, "notes_on_the_results": {"notes": ["Through its 6 I, Tl1 shares edges with 6 Tl, 4 In and 2 Ga, and corners with 6 Ga. Through its 6 I, Tl2 shares edges with 6 Tl, 2 In and 4 Ga, and corners with 6 In. Through its 6 I, In shares edges with 6 Tl, 2 In and 4 Ga, and corners with 6 Tl. Through its 6 I, Ga shares edges with 6 Tl, 4 In and 2 Ga, and corners with 6 Tl.", "No moments survive from a start with parallel spins.", "The band gap is indirect, from Γ to the zone-boundary point k = (0.5, 0.5, −0.5). The least direct gap lies at the zone-boundary point k = (0.5, 0.5, −0.5). Here k is in the reciprocal axes of the conventional cell."], "on_the_method": {"known_error": "On compounds with a large volume per atom in our tests, it missed measured formation enthalpies by 0.06 eV per atom and volumes by 1.7% on average. Its competing phases and elements may have used any of our builds. Put on one zero, their energies agreed within 0.13 meV per atom in nine of ten, but about one magnetic run in fifty ended in another state."}}, "run_times": {"relaxation_and_ground_state": ["The learned potential PET-MAD, first guess at the structure, which DFT may not use (8 atoms): 11 s on 4 vCPUs (AMD EPYC).", "Our DFT code, r²SCAN+rVV10 single point, 2 runs (8 atoms): 10 s (16 k-points) and 15 s (32 k-points, spin-polarised) on 4 vCPUs (Intel Xeon).", "Our DFT code, r²SCAN+rVV10 relaxation (8 atoms, 32 k-points, 6 steps): 24 s on 4 vCPUs (Intel Xeon).", "Our DFT code, r²SCAN+rVV10 relaxation (8 atoms, 120 k-points, 4 steps): 15 s on 16 vCPUs (Intel Xeon).", "Our DFT code, r²SCAN+rVV10 single point with band energies (8 atoms, 32 k-points, bands at 88 k-points): 16 s on 16 vCPUs (Intel Xeon).", "Our DFT code, r²SCAN+rVV10 single point with band energies (8 atoms, 32 k-points, bands at 28 k-points): 10 s on 4 vCPUs (AMD EPYC).", "Our DFT code, r²SCAN+rVV10+SOC single point with band energies, 2 runs (8 atoms, 16 k-points): 13 s (with a search for the band edges over many further k-points) and 15 s (bands at 11 k-points) on 16 vCPUs (Intel Xeon).", "Together these used 20 vCPU-minutes."]}}